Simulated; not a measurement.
{"formula": "Ba2CuGe3", "space_group": "Fmmm", "property": "relaxed structure and formation energy", "method": {"name": "r²SCAN", "program": "dft", "known_error": "On alloys and other crystals with few anions or none in our tests, it missed measured formation enthalpies by 0.05 eV per atom and volumes by 1.5% on average. Its competing phases and elements may have used any of our builds. Put on one zero, their energies agreed within 0.13 meV per atom in nine of ten, but about one magnetic run in fifty ended in another state."}, "notes": ["A learned potential took the relaxation's first steps, and DFT finished it. No distortion of lower symmetry was looked for, except any that an order of spins or orbitals brings, so the crystal may be unstable against one.", "The hull is built from a list of measured and predicted phases of these elements, in the same method. Most of those were relaxed by a learned potential and then loosely by DFT, which in a few left the potential's cell as it was.", "In our tests the cohesive energies of 22 transition metals missed by 0.4 eV per atom on average, and a compound carries its elements' errors in proportion.", "The states at the Fermi level are averaged over about 0.1 eV.", "A label such as Ba1 counts that element's sites, in the structure's order.", "The formation energy is relative to bcc Ba, fcc Cu and diamond Ge.", "Our list of phases has no other structure of this formula, so none was compared."], "values": {"formation_energy_eV_per_atom": -0.602, "energy_above_hull_meV_per_atom": 0, "cohesive_energy_eV_per_atom": 3.87, "band_gap_eV": 0.0, "states_at_fermi_level_per_eV_per_atom": 0.15, "unenhanced_sommerfeld_coefficient_mJ_per_K2_per_mol_of_atoms": 0.34, "density_g_per_cm3": 5.77, "volume_Å3_per_atom": 26.69, "magnetic_order": "none", "dimensions_of_bonding": 3, "is_polar": false, "nearest_neighbours_Å": {"Cu–Ge": 2.42, "Ba–Ge": 3.49}, "neighbours": {"Ba1": "8 Ge at 3.51 Å, 4 Cu at 3.52 Å and 6 Ba at 4.30 Å", "Ba2": "10 Ge (2 at 3.49, 4 at 3.51 and 4 at 3.55 Å), 2 Cu at 3.58 Å and 6 Ba at 4.30 Å", "Cu": "3 Ge (2 at 2.42 and 1 at 2.44 Å) and 6 Ba (4 at 3.52 and 2 at 3.58 Å)", "Ge1": "1 Cu at 2.44 Å, 2 Ge at 2.54 Å and 6 Ba (2 at 3.49 and 4 at 3.51 Å)", "Ge2": "1 Cu at 2.42 Å, 2 Ge at 2.52 and 2.54 Å and 6 Ba (4 at 3.51 and 2 at 3.55 Å)"}, "lowest_mixture_of_other_formulas": [{"formula": "Ba3Ge4", "space_group": "P4_2/mnm", "share_of_atoms": 0.583, "formation_energy_eV_per_atom": -0.687, "structure_is_from": "the Materials Project"}, {"formula": "BaGe2", "space_group": "Pnma", "share_of_atoms": 0.25, "formation_energy_eV_per_atom": -0.631, "structure_is_from": "the Materials Project"}, {"formula": "Cu", "share_of_atoms": 0.167}], "energy_above_that_mixture_meV_per_atom": -44}, "structure": {"cell": {"a": 8.597, "b": 10.012, "c": 14.886}, "sites": [["Ba", "8f", 0.25, 0.25, 0.25], ["Ba", "8h", 0, 0.2419, 0], ["Cu", "8i", 0, 0, 0.3333], ["Ge", "8i", 0, 0, 0.1691], ["Ge", "16n", 0.2431, 0, 0.4154]], "relaxed_in": "r²SCAN", "before_relaxation": {"source": "a calculated one, made by putting other elements into a structure from the Materials Project or the Crystallography Open Database and relaxing it with the learned potential PET-OMat", "space_group": "Fmmm", "cell": {"a": 8.684, "b": 9.976, "c": 15.037}, "sites": [["Ba", "8f", 0.25, 0.25, 0.25], ["Ba", "8h", 0, 0.2422, 0], ["Cu", "8i", 0, 0, 0.3337], ["Ge", "8i", 0, 0, 0.1696], ["Ge", "16n", 0.2432, 0, 0.4154]]}}, "notes_on_the_results": {"notes": ["The Ba₃Ge₄ in the mixture lies 2 meV per atom below a measured form, which is in space group Cmmm (COD 1537183).", "The relaxed crystal is itself among the listed phases, one from OQMD.", "No moments survive from a start with parallel spins.", "It has no gap, as the valence and conduction bands overlap, by at least 0.46 eV."]}, "run_times": {"relaxation_and_ground_state": ["The learned potential PET-MAD, first guess at the structure, which DFT may not use (12 atoms): 11 s on 4 vCPUs (AMD EPYC).", "r²SCAN single point, 3 runs (12 atoms): from 12 s (96 k-points, light settings) to 20 s (96 k-points, spin-polarised, light settings) on 4 vCPUs (AMD EPYC), summing to 46 s.", "r²SCAN single point (12 atoms, 288 k-points): 12 s on 16 vCPUs (AMD EPYC).", "r²SCAN relaxation (12 atoms, 147 k-points, 5 steps): 13 s on 16 vCPUs (AMD EPYC).", "r²SCAN single point with band energies, 2 runs (12 atoms, 144 k-points): 20 s (bands at 137 k-points) and 29 s (bands at 396 k-points) on 16 vCPUs (AMD EPYC).", "r²SCAN single point with band energies (12 atoms, 144 k-points, bands at 19 k-points): 25 s on 4 vCPUs (AMD EPYC).", "Together these used 25 vCPU-minutes."]}}